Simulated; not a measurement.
{"material": "amorphous Co₆₇Fe₂₁Hf₁₂", "nominal_atomic_percent": {"Co": 67.0, "Fe": 21.0, "Hf": 12.0}, "how_its_cells_were_made": "The learned potential PET-OMat-S 1.0 cooled 4 melts of about 100 atoms (starting temperature 1900 to 2000 K) at 15 to 46 K/ps, with its pressure corrected to DFT's, to 45% of their starting temperature, and then to 300 K in a few ps. VASP, in r²SCAN at one k-point, with collinear spin from a ferromagnetic start, then relaxed each glass's atoms and volume at 0 K. So fast a quench leaves more disorder than a real glass has, and the composition may really crystallise or unmix.", "cell": "Number 1 of 4. One cell's values scatter about the glass's.", "atoms_in_the_cell": {"Co": 66, "Fe": 21, "Hf": 12}, "structure": {"method": "A learned potential's quench, relaxed in r²SCAN by VASP.", "cubic_cell_side_angstrom": 10.691, "positions_angstrom": {"Co": [[3.95, 3.25, 9.51], [8.34, 9.8, 0.26], [3.81, 6.94, 3.72], [10.48, 9.84, 4.59], [6.16, 1.1, 3.94], [3.39, 7.9, 10.62], [2.52, 9.73, 9.03], [9.17, 3.72, 6.45], [9.45, 9.75, 2.3], [5.77, 9.94, 7.0], [4.02, 5.6, 9.69], [0.59, 0.43, 9.25], [8.94, 1.28, 10.0], [10.37, 6.22, 9.74], [7.98, 3.51, 10.46], [5.05, 5.78, 5.55], [3.64, 6.45, 7.4], [0.82, 3.3, 6.24], [9.52, 7.51, 1.21], [6.22, 4.31, 9.07], [9.94, 1.56, 5.44], [1.84, 5.3, 2.65], [6.47, 9.71, 4.94], [3.27, 10.04, 6.68], [0.09, 5.62, 7.27], [5.94, 5.84, 2.37], [2.15, 8.1, 7.1], [2.49, 8.04, 2.27], [0.1, 8.19, 8.25], [1.31, 6.69, 0.83], [5.79, 6.89, 10.51], [9.28, 9.77, 8.84], [6.06, 6.44, 8.09], [7.95, 4.1, 2.15], [5.94, 3.24, 2.82], [8.41, 8.41, 3.97], [4.19, 4.61, 3.7], [4.51, 0.44, 8.55], [5.59, 2.28, 7.63], [9.62, 2.84, 1.2], [3.75, 5.98, 1.36], [4.38, 8.09, 5.77], [6.89, 8.65, 8.5], [0.04, 7.69, 5.92], [3.99, 2.07, 3.74], [7.85, 2.72, 8.25], [7.26, 7.9, 1.52], [6.13, 7.64, 3.85], [10.44, 1.4, 3.15], [8.37, 6.26, 2.87], [2.32, 1.23, 2.18], [8.8, 7.1, 7.55], [6.65, 9.83, 2.52], [6.96, 4.49, 6.76], [7.98, 2.7, 4.26], [3.22, 3.28, 5.84], [3.0, 9.94, 1.02], [8.87, 6.36, 5.27], [8.41, 0.27, 4.12], [1.85, 4.69, 10.59], [7.86, 5.77, 0.39], [1.66, 2.33, 10.38], [8.38, 5.19, 8.67], [3.54, 1.04, 10.49], [4.6, 1.03, 5.86], [2.11, 4.46, 8.16]], "Fe": [[4.87, 8.06, 1.82], [4.43, 8.33, 8.48], [0.08, 0.8, 0.87], [1.98, 3.32, 3.89], [6.85, 7.41, 6.09], [5.97, 1.99, 10.18], [5.86, 4.34, 0.63], [1.2, 9.96, 2.72], [7.21, 0.4, 8.58], [4.51, 4.35, 7.44], [4.97, 0.96, 1.77], [5.6, 3.17, 5.28], [9.68, 1.25, 7.68], [7.34, 1.42, 6.18], [1.93, 6.78, 9.08], [10.19, 5.22, 1.26], [8.49, 7.66, 9.83], [0.98, 3.2, 1.76], [7.09, 4.98, 4.39], [1.99, 8.74, 4.86], [0.71, 10.14, 6.95]], "Hf": [[10.42, 3.56, 9.14], [2.11, 5.73, 5.43], [10.1, 4.23, 3.94], [2.37, 1.77, 7.85], [7.74, 1.32, 1.73], [1.81, 0.92, 4.92], [0.2, 7.33, 3.31], [0.58, 8.93, 0.09], [4.1, 9.9, 3.7], [3.59, 3.37, 1.41], [5.68, 9.78, 10.6], [8.64, 9.57, 6.42]]}}, "density": {"method": "The volume that VASP's r²SCAN gave after the learned potential's quench.", "known_error": "Against 31 measured amorphous metals it was 3% high on average, and its root-mean-square error in a change was 9%.", "g_per_cm3": 9.79}}